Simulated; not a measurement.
{"formula": "Y2UPuO8", "space_group": "Pmmm", "property": "electric field gradients and quadrupole couplings", "method": {"name": "r²SCAN+U (U = 1 eV on uranium and 1 eV on Pu)", "program": "dft", "known_error": "In our tests on 74 crystals, none a known magnet or with a U, 83 quadrupole couplings lay typically 10% from the measured ones, but small ones can be far off, and in four salts with nearly degenerate d orbitals Fe's Mössbauer splittings were mostly 1.6 to 3 times too large."}, "notes": ["The gradients are for atoms at rest. Vzz is the tensor's principal value of largest size. A coupling is the size of eQVzz/h, for the isotope's tabulated quadrupole moment Q (Stone, IAEA, INDC(NDS)-0833, 2021). A site's number counts its element's sites in the structure's order.", "Spin–orbit coupling is left out, which can move the gradients at and beside U and Pu. In our tests it moved some heavy elements' by next to nothing, and Bi's in Bi₂Se₃ by over half.", "The remaining notes are on the crystal's structure and ground state.", "In our tests on UO₂, CeO₂ and CeF₃, the gap in r²SCAN+U was about 1 to 3 eV too narrow (against the measured gaps in Chen and Kaltsoyannis, J. Phys. Chem. C 126, 11426, 2022; Lukens et al., Chemical Science, 2023; and Itoh et al., Journal of Luminescence, 2009).", "With spin–orbit coupling a gap in r²SCAN+U is usually too narrow, so it needn't be nearer the real one than the gap without.", "r²SCAN+U can choose the wrong magnetic order, or give one to a crystal that really has none.", "With a U, an order of the f orbitals can distort a crystal far more than it really does."], "caution": "Some of these results are doubtful; see the notes after them.", "values": {"sites": {"Y": {"Vzz_1e21_V_per_m2": 2.53, "asymmetry": 0.24}, "U": {"Vzz_1e21_V_per_m2": null}, "Pu": {"Vzz_1e21_V_per_m2": null}, "O1": {"Vzz_1e21_V_per_m2": -3.29, "asymmetry": 0.8, "Vzz_axis": "along c", "isotope": "17O", "quadrupole_coupling_size_MHz": 2.04, "highest_NQR_line_MHz": 0.557}, "O2": {"Vzz_1e21_V_per_m2": -2.13, "asymmetry": 0.98, "isotope": "17O", "quadrupole_coupling_size_MHz": 1.32, "highest_NQR_line_MHz": 0.35}, "O3": {"Vzz_1e21_V_per_m2": 2.94, "asymmetry": 0.76, "Vzz_axis": "towards a neighbouring U", "isotope": "17O", "quadrupole_coupling_size_MHz": 1.82, "highest_NQR_line_MHz": 0.5}}}, "structure": {"cell": {"a": 3.788, "b": 5.344, "c": 7.506}, "sites": [["Y", "2q", 0, 0, 0.2511], ["U", "1f", 0.5, 0.5, 0], ["Pu", "1h", 0.5, 0.5, 0.5], ["O", "2m", 0, 0.268, 0], ["O", "2n", 0, 0.2535, 0.5], ["O", "4v", 0.5, 0.2606, 0.2326]], "relaxed_in": "r²SCAN+U (U = 1 eV on uranium and 1 eV on Pu)", "starting_structure": "a calculated one from the Alexandria database"}, "ground_state": {"method": "r²SCAN+U", "program": "dft", "energy_above_hull_meV_per_atom": 8, "magnetic_order": "ferromagnetic", "kind_of_order_is_decided_in_this_method": false}, "notes_on_the_results": {"notes": ["In 10²¹ V/m², Vzz comes out as −11.9 (asymmetry 0.07) at U and −28.5 (asymmetry 0.41) at Pu. That isn't given as a value, since the f shell may be partly filled, and this calculation can't be relied on for which of its orbitals are filled.", "By Löwdin's projections, O1's p orbital along the axis of Vzz holds 1.67 electrons, and the two across it 1.57 each on average; O2's p orbital along the axis of Vzz holds 1.68 electrons, and the two across it 1.62 each on average; O3's p orbital along the axis of Vzz holds 1.55 electrons, and the two across it 1.64 each on average. These counts move charge from anions to cations, so they compare only between sites with like neighbours, and to about 0.03 electron. In our tests an imbalance of under 0.2 electron followed the gradient poorly.", "The gradients are those of the magnetic state, whose order, uneven filling of the orbitals or slight distortion can give a site a gradient or an asymmetry that the structure's symmetry forbids. Where it makes a site's atoms differ, the largest is given. Vzz runs from +2.76 to +2.94 at O3. An NQR line leaves out the hyperfine field of that order, which would split it.", "Where the asymmetry is near 1, Vzz's sign and axis say little.", "The remaining notes are on the crystal's structure and ground state.", "The crystal's relaxation began in space group P2/m with 12 atoms in the primitive cell, and ended within 0.03 Å of the higher symmetry of space group Pmmm.", "The ground state's moments on plutonium are the spins alone, without the orbital moments that spin–orbit coupling brings. The real moments on plutonium, and their order, may be quite different, or they may vanish.", "The magnetic order is undecided, since the lowest states are too close to rank with confidence.", "The gap depends on the order: in r²SCAN+U and on the same k-points, another state, with opposed spins and no net moment, has a gap that is 0.10 eV wider.", "An order of the f orbitals shifts atoms by up to 0.01 Å, which is averaged out in the structure that is given.", "The electrons with a U may settle in several states, and this is the lowest that a search found in this cell."]}, "run_times": {"this_property": ["r²SCAN+U single point with electric field gradients (12 atoms, 256 k-points, spin-polarised): 63 s on 16 vCPUs (Intel Xeon).", "r²SCAN+U single point (12 atoms, 256 k-points, spin-polarised): 49 s on 16 vCPUs (Intel Xeon).", "Together these used 30 vCPU-minutes."]}}